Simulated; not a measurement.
{"formula": "LiIn(IO3)4", "space_group": "P-1", "property": "infrared spectrum", "method": {"name": "r²SCAN+rVV10, from the harmonic vibrations at Γ and the Born charges, with the response to a field in r²SCAN", "program": "dft", "known_error": "In our tests of r²SCAN on 200 measured infrared and Raman lines of 41 crystals, half of the frequencies were within 1.6% and nine in ten within 7%, soft ones worst, but no intensity was compared with a measurement."}, "notes": ["By symmetry, the optical modes are 24Ag, seen in Raman spectra alone; and 27Au, seen in infrared spectra alone.", "Only a few kinds of bond are examined in naming a mode's motion, so it may also stretch others.", "The lines are at their harmonic, transverse frequencies. Stability away from Γ wasn't calculated. Intensities are areas, averaged over directions and for a mole of the formula as it's written. A relative one has the largest as 100, and is null where symmetry forbids the line. Only the main shares of the kinetic energy are given.", "The values leave out spin–orbit coupling.", "The remaining notes are on the crystal's structure and ground state.", "The gap in r²SCAN+rVV10 is typically 20 to 30% too narrow, by our tests."], "values": {"infrared_active_lines": 27, "strongest_line_cm-1": 657, "its_intensity_km_per_mol": 3137, "total_intensity_km_per_mol": 12667, "highest_polar_longitudinal_frequency_cm-1": 849, "lines": [{"frequency_cm-1": 63, "symmetry": "Ag", "relative_intensity": null, "raman_active": true, "kinetic_energy": "I 79%, O 21%", "motion": "shifts IO₃ groups"}, {"frequency_cm-1": 72, "symmetry": "Ag", "relative_intensity": null, "raman_active": true, "kinetic_energy": "I 65%, O 35%", "motion": "shifts IO₃ groups"}, {"frequency_cm-1": 82, "symmetry": "Au", "relative_intensity": 1, "raman_active": false, "kinetic_energy": "O 69%, I 24%"}, {"frequency_cm-1": 93, "symmetry": "Au", "relative_intensity": 6, "raman_active": false, "kinetic_energy": "I 39%, In 30%, O 28%"}, {"frequency_cm-1": 99, "symmetry": "Ag", "relative_intensity": null, "raman_active": true, "kinetic_energy": "O 77%, I 23%", "motion": "turns IO₃ groups"}, {"frequency_cm-1": 102, "symmetry": "Au", "relative_intensity": 0, "raman_active": false, "kinetic_energy": "I 43%, In 40%"}, {"frequency_cm-1": 107, "symmetry": "Ag", "relative_intensity": null, "raman_active": true, "kinetic_energy": "I 55%, O 45%", "motion": "shifts IO₃ groups"}, {"frequency_cm-1": 108, "symmetry": "Au", "relative_intensity": 0, "raman_active": false, "kinetic_energy": "I 46%, O 38%"}, {"frequency_cm-1": 112, "symmetry": "Ag", "relative_intensity": null, "raman_active": true, "kinetic_energy": "I 65%, O 35%", "motion": "shifts IO₃ groups"}, {"frequency_cm-1": 130, "symmetry": "Ag", "relative_intensity": null, "raman_active": true, "kinetic_energy": "I 65%, O 35%", "motion": "shifts IO₃ groups"}, {"frequency_cm-1": 131, "symmetry": "Au", "relative_intensity": 0, "raman_active": false, "kinetic_energy": "Li 37%, I 33%, O 17%"}, {"frequency_cm-1": 145, "symmetry": "Au", "relative_intensity": 8, "raman_active": false, "kinetic_energy": "O 47%, In 23%, I 22%"}, {"frequency_cm-1": 149, "symmetry": "Ag", "relative_intensity": null, "raman_active": true, "kinetic_energy": "O 54%, I 46%", "motion": "turns IO₃ groups"}, {"frequency_cm-1": 151, "symmetry": "Au", "relative_intensity": 6, "raman_active": false, "kinetic_energy": "O 52%, In 26%"}, {"frequency_cm-1": 163, "symmetry": "Au", "relative_intensity": 4, "raman_active": false, "kinetic_energy": "O 62%, I 18%, Li 17%", "motion": "turns IO₃ groups"}, {"frequency_cm-1": 176, "symmetry": "Au", "relative_intensity": 6, "raman_active": false, "kinetic_energy": "O 66%, In 16%", "motion": "turns IO₃ groups"}, {"frequency_cm-1": 184, "symmetry": "Ag", "relative_intensity": null, "raman_active": true, "kinetic_energy": "O 60%, I 40%", "motion": "turns IO₃ groups"}, {"frequency_cm-1": 202, "symmetry": "Au", "relative_intensity": 3, "raman_active": false, "kinetic_energy": "O 48%, I 26%, In 25%"}, {"frequency_cm-1": 206, "symmetry": "Ag", "relative_intensity": null, "raman_active": true, "kinetic_energy": "O 77%, I 23%", "motion": "turns IO₃ groups"}, {"frequency_cm-1": 221, "symmetry": "Ag", "relative_intensity": null, "raman_active": true, "kinetic_energy": "O 86%", "motion": "turns IO₃ groups"}, {"frequency_cm-1": 241, "symmetry": "Au", "relative_intensity": 7, "raman_active": false, "kinetic_energy": "O 67%"}, {"frequency_cm-1": 252, "symmetry": "Au", "relative_intensity": 21, "raman_active": false, "kinetic_energy": "O 81%", "motion": "turns IO₃ groups"}, {"frequency_cm-1": 266, "symmetry": "Ag", "relative_intensity": null, "raman_active": true, "kinetic_energy": "O 80%, I 20%", "motion": "turns IO₃ groups"}, {"frequency_cm-1": 288, "symmetry": "Au", "relative_intensity": 8, "raman_active": false, "kinetic_energy": "O 74%"}, {"frequency_cm-1": 310, "symmetry": "Au", "relative_intensity": 1, "raman_active": false, "kinetic_energy": "O 45%, Li 44%"}, {"frequency_cm-1": 311, "symmetry": "Ag", "relative_intensity": null, "raman_active": true, "kinetic_energy": "O 98%", "motion": "turns IO₃ groups"}, {"frequency_cm-1": 319, "symmetry": "Au", "relative_intensity": 13, "raman_active": false, "kinetic_energy": "O 59%, Li 22%", "motion": "bends IO₃ groups"}, {"frequency_cm-1": 325, "symmetry": "Ag", "relative_intensity": null, "raman_active": true, "kinetic_energy": "O 84%, I 16%", "motion": "bends IO₃ groups"}, {"frequency_cm-1": 339, "symmetry": "Ag", "relative_intensity": null, "raman_active": true, "kinetic_energy": "O 95%", "motion": "bends IO₃ groups"}, {"frequency_cm-1": 344, "symmetry": "Au", "relative_intensity": 11, "raman_active": false, "kinetic_energy": "O 70%, Li 16%", "motion": "bends IO₃ groups"}, {"frequency_cm-1": 354, "symmetry": "Au", "relative_intensity": 4, "raman_active": false, "kinetic_energy": "O 75%, Li 17%", "motion": "bends IO₃ groups"}, {"frequency_cm-1": 361, "symmetry": "Ag", "relative_intensity": null, "raman_active": true, "kinetic_energy": "O 93%", "motion": "bends IO₃ groups"}, {"frequency_cm-1": 389, "symmetry": "Au", "relative_intensity": 2, "raman_active": false, "kinetic_energy": "O 74%, Li 18%"}, {"frequency_cm-1": 392, "symmetry": "Ag", "relative_intensity": null, "raman_active": true, "kinetic_energy": "O 97%", "motion": "bends IO₃ groups"}, {"frequency_cm-1": 403, "symmetry": "Au", "relative_intensity": 14, "raman_active": false, "kinetic_energy": "O 51%, Li 38%"}, {"frequency_cm-1": 411, "symmetry": "Ag", "relative_intensity": null, "raman_active": true, "kinetic_energy": "O 92%", "motion": "bends IO₃ groups"}, {"frequency_cm-1": 428, "symmetry": "Au", "relative_intensity": 10, "raman_active": false, "kinetic_energy": "O 73%, Li 19%", "motion": "bends IO₃ groups"}, {"frequency_cm-1": 459, "symmetry": "Ag", "relative_intensity": null, "raman_active": true, "kinetic_energy": "O 95%", "motion": "bends IO₃ groups"}, {"frequency_cm-1": 476, "symmetry": "Au", "relative_intensity": 13, "raman_active": false, "kinetic_energy": "O 79%", "motion": "bends IO₃ groups"}, {"frequency_cm-1": 657, "symmetry": "Au", "relative_intensity": 100, "raman_active": false, "kinetic_energy": "O 90%", "motion": "stretches I–O antisymmetrically"}, {"frequency_cm-1": 662, "symmetry": "Ag", "relative_intensity": null, "raman_active": true, "kinetic_energy": "O 91%", "motion": "stretches I–O antisymmetrically"}, {"frequency_cm-1": 689, "symmetry": "Ag", "relative_intensity": null, "raman_active": true, "kinetic_energy": "O 89%", "motion": "stretches I–O antisymmetrically"}, {"frequency_cm-1": 702, "symmetry": "Au", "relative_intensity": 66, "raman_active": false, "kinetic_energy": "O 91%", "motion": "stretches I–O"}, {"frequency_cm-1": 721, "symmetry": "Ag", "relative_intensity": null, "raman_active": true, "kinetic_energy": "O 89%", "motion": "stretches I–O"}, {"frequency_cm-1": 737, "symmetry": "Au", "relative_intensity": 53, "raman_active": false, "kinetic_energy": "O 89%", "motion": "stretches I–O antisymmetrically"}, {"frequency_cm-1": 756, "symmetry": "Au", "relative_intensity": 33, "raman_active": false, "kinetic_energy": "O 90%", "motion": "stretches I–O"}, {"frequency_cm-1": 757, "symmetry": "Ag", "relative_intensity": null, "raman_active": true, "kinetic_energy": "O 91%", "motion": "stretches I–O"}, {"frequency_cm-1": 782, "symmetry": "Au", "relative_intensity": 4, "raman_active": false, "kinetic_energy": "O 91%", "motion": "stretches I–O"}, {"frequency_cm-1": 797, "symmetry": "Ag", "relative_intensity": null, "raman_active": true, "kinetic_energy": "O 90%", "motion": "stretches I–O"}, {"frequency_cm-1": 818, "symmetry": "Au", "relative_intensity": 8, "raman_active": false, "kinetic_energy": "O 92%", "motion": "stretches I–O"}, {"frequency_cm-1": 832, "symmetry": "Ag", "relative_intensity": null, "raman_active": true, "kinetic_energy": "O 92%", "motion": "stretches I–O"}]}, "structure": {"cell": {"a": 4.829, "b": 6.463, "c": 8.531, "alpha": 85.91, "beta": 89.75, "gamma": 88.94}, "sites": [["Li", "1a", 0, 0, 0], ["In", "1c", 0, 0.5, 0], ["I", "2i", 0.013, 0.7988, 0.6577], ["I", "2i", 0.4913, 0.7227, 0.2625], ["O", "2i", 0.1436, 0.7661, 0.8626], ["O", "2i", 0.2097, 0.0327, 0.6043], ["O", "2i", 0.2441, 0.6144, 0.5727], ["O", "2i", 0.2536, 0.2665, 0.8962], ["O", "2i", 0.2827, 0.5123, 0.1913], ["O", "2i", 0.2788, 0.9384, 0.1878]], "relaxed_in": "r²SCAN+rVV10", "starting_structure": "a calculated one from the Materials Project"}, "ground_state": {"method": "r²SCAN+rVV10", "program": "dft", "energy_above_hull_meV_per_atom": 0, "magnetic_order": "none"}, "notes_on_the_results": {"notes": ["The Born charges, as means over directions and each element's atoms, are 1.29 for Li, 3.88 for In, 4.19 for I and −1.83 for O. A line's dipole needn't follow from the mean Born charges, since their principal values run from 2.66 to 5.54 for I and from −3.73 to −0.79 for O."]}, "run_times": {"this_property": ["r²SCAN+rVV10 finite-difference Γ-point phonons with their ground state (18 atoms, 36 k-points): 2.7 min on 16 vCPUs (AMD EPYC).", "r²SCAN DFPT permittivity and Born charges with their ground state (18 atoms, 36 k-points, further k-points of its own for the field's response): 17 s on 16 vCPUs (AMD EPYC).", "Together these used 48 vCPU-minutes."]}}